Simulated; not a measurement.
{"formula": "KTlCuBr4", "space_group": "P2_1/m", "property": "magnetic ground state among collinear orders", "method": {"name": "r²SCAN+rVV10", "program": "dft", "known_error": "On insulators without a U in our tests, it told rightly whether a magnet has a net moment or is an antiferromagnet in 124 of 135, missed measured ordered moments by 0.4 μB on average, and gave an order to 9 of 22 that really have none. Its competing phases and elements may have used any of our builds. Put on one zero, their energies agreed within 0.13 meV per atom in nine of ten, but about one magnetic run in fifty ended in another state."}, "notes": ["The moments are spins alone, and a site's is that within a sphere whose radius is about 0.4 of its atom's shortest bond.", "A label such as Br3 counts that element's sites, in the structure's order.", "The values with spin–orbit coupling rest on a further run, with no atom moved and the spins started along c. All the others leave it out.", "r²SCAN binds monovalent Cu in halides too weakly against divalent Cu and the metal, by 0.3 to 0.5 eV for each Cu atom in our tests against measurement. So it makes the real CuCl, CuBr and CuI unstable, and halides with less Cu too stable.", "Without a U, the gap in r²SCAN+rVV10 of a compound with moments on an open d shell can be several times too narrow."], "caution": "Some of these results are doubtful; see the notes after them.", "values": {"magnetic_order": "antiferromagnetic", "kind_of_order_is_decided_in_this_method": true, "net_moment_μB_per_formula_unit": 0.0, "site_moments_μB": {"Cu": [0.43, -0.43], "Br3": [0.1, -0.1]}, "with_spin_orbit": {"sizes_of_spin_moments_μB": {"Cu": 0.42}}, "without_it_on_the_same_k_points": {"sizes_of_spin_moments_μB": {"Cu": 0.43}}, "list_of_orders": [{"order": "the ground state's order (spins opposed in half of the Cu–Cu pairs at 5.83 Å, half at 6.21 Å, half at 6.58 Å and all at 7.09 Å)", "energy_meV_per_magnetic_atom": -23}, {"order": "spins opposed in half of the Cu–Cu pairs at 5.83 Å, half at 6.21 Å, half at 6.58 Å and none at 7.09 Å", "energy_meV_per_magnetic_atom": -22}, {"order": "parallel spins", "energy_meV_per_magnetic_atom": 0}, {"order": "spins opposed in none of the Cu–Cu pairs at 5.83 Å, none at 6.21 Å, all at 6.58 Å and all at 7.09 Å", "energy_meV_per_magnetic_atom": 2.7}, {"order": "spins opposed in all of the Cu–Cu pairs at 5.83 Å, none at 6.21 Å, none at 6.58 Å and all at 7.09 Å", "energy_meV_per_magnetic_atom": 3.1}]}, "structure": {"cell": {"a": 7.256, "b": 6.762, "c": 9.18, "beta": 108.42}, "sites": [["K", "2e", 0.2313, 0.25, 0.0484], ["Tl", "2e", 0.3027, 0.25, 0.5833], ["Cu", "2e", 0.7934, 0.25, 0.2085], ["Br", "2e", 0.5836, 0.25, 0.3676], ["Br", "2e", 0.6173, 0.25, 0.9358], ["Br", "4f", -0.0228, 0.0055, 0.7284]], "relaxed_in": "r²SCAN+rVV10", "starting_structure": "a calculated one from the Alexandria database"}, "ground_state": {"method": "r²SCAN+rVV10", "program": "dft", "energy_above_hull_meV_per_atom": 34}, "notes_on_the_results": {"notes": ["By their coarse meshes of k-points, the list's energies can be several meV off.", "Spins are opposed in half of the Cu–Cu pairs at 5.82 Å and in half at 6.24 Å. The spins form alternating (110) layers, 4.8 Å apart.", "This is the lowest state found from 11 collinear starts. The list's distances and energies, per Cu, are from rougher runs with fewer k-points, on the structure relaxed from parallel spins. With the two compared states relaxed and with the full k-points, this state lies 33 meV per Cu below parallel spins. The list leaves out further states, from +3.3 up.", "The ground state's band edges weren't searched for again with spin–orbit coupling, so its gap with that may be too wide."]}}